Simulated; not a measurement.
{"formula": "FeRh5Ga4", "space_group": "P4/mmm", "property": "relaxed structure and formation energy", "method": {"name": "r²SCAN", "program": "dft", "known_error": "On magnetic metals in our tests, it missed measured formation enthalpies by 0.08 eV per atom and volumes by 2% on average. Its competing phases and elements may have used any of our builds. Put on one zero, their energies agreed within 0.13 meV per atom in nine of ten, but about one magnetic run in fifty ended in another state."}, "notes": ["A learned potential took the relaxation's first steps, and DFT finished it. No distortion of lower symmetry was looked for, except any that an order of spins or orbitals brings, so the crystal may be unstable against one.", "The hull is built from a list of measured and predicted phases of these elements, in the same method. Most of those were relaxed by a learned potential and then loosely by DFT, which in a few left the potential's cell as it was.", "In our tests the cohesive energies of 22 transition metals missed by 0.4 eV per atom on average, and a compound carries its elements' errors in proportion.", "The states at the Fermi level are averaged over about 0.1 eV.", "A label such as Rh1 counts that element's sites, in the structure's order.", "The formation energy is relative to ferromagnetic bcc Fe, fcc Rh and α-Ga.", "Our list of phases has no other structure of this formula, so none was compared.", "r²SCAN puts the magnetic metals Cr, Fe and Co too low in energy beside many of their compounds, so one that has been made can seem unstable, most of all where that element is among its competing phases. In our tests, the formation energies of CoSb, Co₂P, Zr₂Co, HfCo₂, FeGe, FeSi and Cr₃Si lay about 0.1 to 0.2 eV per atom above measured ones, but those of Pt's alloys with Cr or Fe (CrPt₃, FePt, FePt₃ and Fe₃Pt) lay about as far below.", "r²SCAN can give a metal moments that are too large, or that the real one lacks, and can choose the wrong order."], "caution": "Some of these results are doubtful; see the notes after them.", "values": {"formation_energy_eV_per_atom": -0.642, "energy_above_hull_meV_per_atom": 17, "cohesive_energy_eV_per_atom": 4.96, "band_gap_eV": 0.0, "states_at_fermi_level_per_eV_per_atom": 0.31, "unenhanced_sommerfeld_coefficient_mJ_per_K2_per_mol_of_atoms": 0.74, "density_g_per_cm3": 10.46, "volume_Å3_per_atom": 13.48, "magnetic_order": "antiferromagnetic", "kind_of_order_is_decided_in_this_method": false, "net_moment_μB_per_formula_unit": 0.0, "dimensions_of_bonding": 3, "is_polar": false, "nearest_neighbours_Å": {"Rh–Ga": 2.57, "Fe–Rh": 2.6}, "neighbours": {"Fe": "8 Rh at 2.60 Å, 2 Ga at 2.97 Å and 4 Fe at 3.00 Å", "Rh1": "8 Ga at 2.60 Å and 6 Rh (2 at 2.99 and 4 at 3.00 Å)", "Rh2": "4 Ga at 2.57 Å, 4 Fe at 2.60 Å and 6 Rh (1 at 2.99, 4 at 3.00 and 1 at 3.01 Å)", "Rh3": "8 Ga (4 at 2.59 and 4 at 2.62 Å) and 6 Rh (2 at 2.99 and 4 at 3.00 Å)", "Ga1": "8 Rh (4 at 2.57 and 4 at 2.62 Å), 1 Fe at 2.97 Å and 5 Ga (4 at 3.00 and 1 at 3.02 Å)", "Ga2": "8 Rh (4 at 2.59 and 4 at 2.60 Å) and 6 Ga (4 at 3.00, 1 at 3.01 and 1 at 3.02 Å)"}, "lowest_mixture_of_other_formulas": [{"formula": "FeRh4Ga3", "space_group": "P4/mmm", "share_of_atoms": 0.8, "formation_energy_eV_per_atom": -0.642, "structure_is_from": "Alexandria"}, {"formula": "RhGa", "space_group": "Pm-3m", "share_of_atoms": 0.2, "formation_energy_eV_per_atom": -0.727, "structure_is_from": "the Materials Project"}], "energy_above_that_mixture_meV_per_atom": 17}, "structure": {"cell": {"a": 3, "c": 14.984}, "sites": [["Fe", "1a", 0, 0, 0], ["Rh", "1d", 0.5, 0.5, 0.5], ["Rh", "2h", 0.5, 0.5, 0.1005], ["Rh", "2h", 0.5, 0.5, 0.3004], ["Ga", "2g", 0, 0, 0.1979], ["Ga", "2g", 0, 0, 0.3995]], "relaxed_in": "r²SCAN", "before_relaxation": {"source": "a calculated one from the Alexandria database", "space_group": "P4/mmm", "cell": {"a": 3.027, "c": 15.161}, "sites": [["Fe", "1a", 0, 0, 0], ["Rh", "1d", 0.5, 0.5, 0.5], ["Rh", "2h", 0.5, 0.5, 0.1006], ["Rh", "2h", 0.5, 0.5, 0.3001], ["Ga", "2g", 0, 0, 0.197], ["Ga", "2g", 0, 0, 0.3991]]}}, "notes_on_the_results": {"notes": ["The relaxed crystal is itself among the listed phases, one from Alexandria.", "The magnetic order is undecided, since the lowest states are too close to rank with confidence."]}, "run_times": {"relaxation_and_ground_state": ["The learned potential PET-OMat, first guess at the structure, which DFT may not use (10 atoms): 8 s on 4 vCPUs (AMD EPYC).", "r²SCAN single point, 10 runs: from 6 s (10 atoms, 324 k-points, light settings) to 42 s (20 atoms, 200 k-points, spin-polarised, light settings) on 4 vCPUs, summing to 3.6 min.", "r²SCAN single point, 7 runs (spin-polarised): from 11 s (20 atoms, 196 k-points, light settings) to 73 s (40 atoms, 128 k-points, light settings) on 16 vCPUs, summing to 4.2 min.", "r²SCAN relaxation (10 atoms, 288 k-points, spin-polarised, 6 steps): 35 s on 4 vCPUs (Intel Xeon 6975P-C).", "r²SCAN single point (10 atoms, 324 k-points, spin-polarised, light settings): 21 s on 4 vCPUs (AMD EPYC 9R45).", "r²SCAN single point (20 atoms, 324 k-points, spin-polarised): 11 min on 16 vCPUs (AMD EPYC).", "r²SCAN single point with band energies (20 atoms, 324 k-points, bands at 126 k-points, spin-polarised): 10 min on 4 vCPUs (AMD EPYC 7R43).", "Together these used 5.1 vCPU-hours."]}}